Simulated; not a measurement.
{"formula": "NbS3", "space_group": "P2_1/c", "property": "point defect", "of": {"defect": "P on S's site", "site": ["S", "4e", 0.1328, 0.0729, 0.9184]}, "method": {"name": "r²SCAN+rVV10 supercell at one k-point, searched from several starting structures in PBEsol, corrected for its size, and set against HSE06's band edges", "program": "VASP 6.6.1, with our DFT code for the band edges and the permittivity, and pydefect 0.10.1 for the correction", "known_error": "Twenty-four acceptors' levels were 0.26 eV from measured ones on average, and mostly too deep; formation energies were 0.5 eV off for Schottky and Frenkel pairs, nearly all in halides, and a like calculation of neutral oxygen vacancies was 0.8 eV off."}, "caution": "Some of these results are doubtful; see the notes after them.", "values": {"host_band_gap_eV": 1.1, "stable_charges": [1, 0, -1], "transition_levels": [{"charges": "+1/0", "above_valence_band_eV": 0.52, "below_conduction_band_eV": 0.58}, {"charges": "0/-1", "above_valence_band_eV": 0.93, "below_conduction_band_eV": 0.17}], "formation_energy_with_fermi_level_at_valence_band_top_eV": {"+1": 0.67, "0": 1.18, "-1": 2.11}, "formation_energy_with_fermi_level_in_mid_gap_eV": 1.18, "growth_for_these_energies": {"favours_the_defect": "most", "chemical_potentials_from_elements_at_0_K_eV": {"P": -0.77, "S": -0.13}, "in_equilibrium_with": ["solid NbS₂ from the Materials Project", "solid Nb₂PS₁₀ from the Materials Project"]}, "unpaired_electrons": {"+1": 0, "0": 1, "-1": 0}, "capture_of_a_carrier": {"charge_before": -1, "captures": "hole", "zero_phonon_line_eV": 0.93, "relaxation_energy_eV": 0.26, "mean_phonon_energy_meV": 30, "huang_rhys_factor": 8.8, "classical_barrier_to_nonradiative_capture_eV": 0.43, "emission_peak_if_radiative_eV": 0.67, "emission_width_at_300_K_eV": 0.29}}, "structure": {"cell": {"a": 6.755, "b": 4.995, "c": 18.222, "beta": 90.07}, "sites": [["Nb", "4e", 0.0973, 0.1346, 0.1723], ["Nb", "4e", 0.3508, 0.6351, 0.3231], ["S", "4e", 0.1144, 0.6348, 0.2184], ["S", "4e", 0.1328, 0.0729, 0.9184], ["S", "4e", 0.1324, 0.6701, 0.9219], ["S", "4e", 0.3661, 0.135, 0.272], ["S", "4e", 0.3763, 0.1646, 0.5928], ["S", "4e", 0.3772, 0.5673, 0.5937]], "relaxed_in": "r²SCAN+rVV10", "starting_structure": "a calculated one from the Open Quantum Materials Database"}, "ground_state": {"method": "r²SCAN+rVV10", "program": "our DFT code", "energy_above_hull_meV_per_atom": 21, "magnetic_order": "none"}, "notes_on_the_results": {"notes": ["Charges from +1 to −1 were calculated, in a supercell of 128 atoms whose images lie 12.1 Å apart. There, at one mean-value k-point, away from Γ, VASP relaxed ten defect structures with PBEsol, and then, with r²SCAN+rVV10, the best at each charge that the defect held. A relaxation stops, often at its first step in the second functional, once it is predicted to gain under 4 meV more in the first or 8 meV in the second, and that gain is counted. One that runs out of steps may have up to 50 meV left. The size correction (after Kumagai and Oba) uses a static permittivity of 6.5 to 13.2 by axis. Of three sites it is on the one that is lowest at a charge of −1, by 0.13 and 0.71 eV in PBEsol. Its other charges were started only there, and on another site its levels may differ. Of the six sites that S has, only three were calculated.", "Aligned by the mean electrostatic potential, HSE06's valence-band top lies 0.36 eV below r²SCAN+rVV10's, and its conduction-band bottom 0.28 eV above r²SCAN+rVV10's, whose gap is 0.46 eV with the supercell's settings. Unless it is said below, a deep level stays put while those edges move, so its depth changes by that edge's shift.", "At a charge of −1, it has 1 S at 2.06 Å and 2 Nb at 2.49 Å, where S had 1 S at 2.01 Å and 2 Nb at 2.50 Å. At a charge of 0, with one unpaired electron and 74% of the atoms' spin on two Nb, it has 1 S at 2.07 Å and 2 Nb at 2.50 Å, where S had 1 S at 2.01 Å and 2 Nb at 2.50 Å. At a charge of +1, it has 1 S at 2.07 Å and 2 Nb at 2.52 Å, where S had 1 S at 2.01 Å and 2 Nb at 2.50 Å.", "At a charge of −1 the defect can capture a hole from the valence-band top, which frees 0.93 eV. The atoms then move, by 2.0 amu^½ Å in mass-weighted distance, and give 0.26 eV to phonons, so the emission peaks at 0.67 eV. By the forces that set off that motion, the phonons' mean energy is 30 meV, and so the Huang–Rhys factor is 8.8. That makes the band 0.21 eV wide at half its height in the cold, and 0.29 eV at 300 K. The two states' parabolas cross 0.43 eV up, which is the classical barrier to capture without light. Any error in HSE06's gap passes into these energies. Stiff modes rule the phonons' mean energy, so the Huang–Rhys factor is a lower bound. In our tests in GaN, this method's emission peaks were 0.15 to 0.9 eV too low.", "The level (0/−1) lies inside r²SCAN's own conduction band, and would leave the gap if it moved with that edge to HSE06's. Only the nearest neighbours are listed, so longer bonds may be left out.", "The remaining notes are on the crystal's structure and ground state.", "The crystal lies 21 meV per atom above another structure of this formula, one from the Materials Project in space group P2_1/m.", "In r²SCAN+rVV10, a gap as narrow as this crystal's is often half the real one, or less."]}, "run_times": {"this_property": ["Our DFT code, r²SCAN single point (32 atoms, 16 k-points): 17 s on 4 vCPUs (AMD EPYC).", "Our DFT code, r²SCAN single point (32 atoms, 60 k-points): 17 s on 16 vCPUs (AMD EPYC).", "Our DFT code, r²SCAN single point with band energies, 3 runs (32 atoms, 40 k-points): from 16 s (bands at 9 k-points) to 35 s (bands at 97 k-points) on 16 vCPUs (AMD EPYC), summing to 74 s.", "Our DFT code, HSE06 single point with band energies (32 atoms, 24 k-points, bands at 2 k-points): 5.5 min on 32 vCPUs (AMD EPYC).", "Our DFT code, r²SCAN single point with band energies (32 atoms, 36 k-points, bands at 4 k-points): 10 s on 16 vCPUs (AMD EPYC).", "Our DFT code, r²SCAN DFPT Γ-point phonons, permittivity and Born charges with their ground state (32 atoms, 60 k-points, further k-points of its own for the field's response): 9.7 min on 16 vCPUs (AMD EPYC).", "pydefect, finite-size charge corrections, 11 runs: 2 to 4 s each on 4 vCPUs, summing to 32 s.", "Its runs, timed or not, include those on the perfect crystal, and any on an element, but not those behind its hull of competing phases."]}}